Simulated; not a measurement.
{"formula": "Cs5AuBi2", "space_group": "R-3m", "property": "spin–orbit splittings at the band edges", "method": {"name": "r²SCAN with spin–orbit coupling", "program": "dft", "known_error": "In our tests on 11 semiconductors with no atom heavier than tellurium, r²SCAN's split-off energies were typically 5% under the measured ones (in Carrier and Wei, arXiv:cond-mat/0403409), while its gaps are usually too narrow, and its spin splittings have had only one test against measurement (Sakano et al., arXiv:1205.3005)."}, "notes": ["The bands, and so the gap, were made self-consistent with spin–orbit coupling, with no atom moved.", "The crystal has an inversion, which with time reversal keeps every level twofold, so no band's spins are split.", "Coordinates of k are in the reciprocal axes of the conventional cell.", "The remaining notes are on the crystal's structure and ground state.", "Without spin–orbit coupling, the gap in r²SCAN+rVV10 of a compound of Pb, Bi or Po can be far wider than the real one, as it is in PbTe and Bi₂Te₃.", "With spin–orbit coupling a gap in r²SCAN+rVV10 is usually too narrow, so it needn't be nearer the real one than the gap without."], "values": {"r²SCAN_gap_without_the_coupling_eV": 0.98, "r²SCAN_gap_with_the_coupling_eV": 0.78, "valence_top_at": "zone-boundary point k = (0.5, 0, 0.5)", "conduction_bottom_at": "Γ", "valence_spin_splitting_meV": 0, "valence_spin_splitting_coefficient_α_eV_Å": 0, "conduction_spin_splitting_meV": 0, "conduction_spin_splitting_coefficient_α_eV_Å": 0}, "structure": {"cell": {"a": 6.472, "c": 30.444}, "sites": [["Cs", "3a", 0, 0, 0], ["Cs", "6c", 0, 0, 0.1402], ["Cs", "6c", 0, 0, 0.2841], ["Au", "3b", 0, 0, 0.5], ["Bi", "6c", 0, 0, 0.4103]], "relaxed_in": "r²SCAN+rVV10", "starting_structure": "a calculated one from the Alexandria database"}, "ground_state": {"method": "r²SCAN+rVV10", "program": "dft", "energy_above_hull_meV_per_atom": 0, "magnetic_order": "none"}, "notes_on_the_results": {"notes": ["Without the coupling, neither edge is a threefold level that lies clear of the other bands, so no split-off energy is given."]}, "run_times": {"this_property": ["r²SCAN single point, 2 runs (8 atoms): 7 s (36 k-points) and 13 s (108 k-points) on 4 vCPUs (Intel Xeon).", "r²SCAN single point with band energies, 2 runs (8 atoms, 36 k-points): 18 s (bands at 23 k-points) and 19 s (bands at 40 k-points) on 4 vCPUs (Intel Xeon).", "r²SCAN+SOC single point with band energies (8 atoms, 36 k-points, with a search for the band edges over many further k-points): 6 s on 16 vCPUs (AMD EPYC).", "Together these used 5.4 vCPU-minutes."]}}